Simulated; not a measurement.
{"formula": "Mg2Co2AgZn5", "space_group": "P4/mbm", "property": "vacancy", "of": {"defect": "Ag vacancy", "charge": 0}, "method": {"name": "r²SCAN supercell, relaxed in a fixed cell", "program": "dft", "known_error": "In 25 pure metals the vacancy's energy was 0.3 eV from the measured one on average and up to 1.1 eV off; no alloy or metallic compound was checked, and of magnetic compounds only two oxides, whose O vacancies were 0.3 and 0.9 eV too high."}, "notes": ["It is in an antiferromagnetic supercell of 120 atoms that repeats every 12.0 Å.", "In the compound the chemical potential of Ag is at most its element's, and wherever it is lower, the vacancy costs less by as much.", "The remaining notes are on the crystal's structure and ground state.", "r²SCAN puts the magnetic metals Cr, Fe and Co too low in energy beside many of their compounds, so one that has been made can seem unstable, most of all where that element is among its competing phases.", "r²SCAN can give a metal moments that are too large, or that the real one lacks, and can choose the wrong order."], "caution": "The crystal's structure or ground state is in some doubt; see the notes after the results.", "structure": {"cell": {"a": 8.658, "c": 3.988}, "sites": [["Mg", "4g", 0.1831, 0.6831, 0], ["Co", "4g", 0.3939, 0.8939, 0], ["Ag", "2a", 0, 0, 0], ["Zn", "2c", 0, 0.5, 0.5], ["Zn", "8j", 0.0705, 0.2116, 0.5]], "relaxed_in": "r²SCAN", "starting_structure": "a calculated one from the Alexandria database"}, "values": {"formation_energy_with_its_atom_put_in_its_element_eV": 1.0, "the_same_with_no_atom_moved_eV": 1.09, "element_as": "fcc Ag (space group Fm-3m)", "change_of_net_moment_muB": 0.0}, "ground_state": {"method": "r²SCAN", "program": "dft", "energy_above_hull_meV_per_atom": 140, "magnetic_order": "antiferromagnetic"}, "notes_on_the_results": {"notes": ["Relaxing moves the nearest atoms: 8 Zn by 0.05 Å inwards; 4 Mg by 0.06 Å inwards.", "A learned potential (PET-OMat) gave DFT its first guess, and found no other low minimum by pushing the atoms around this vacancy.", "The remaining notes are on the crystal's structure and ground state.", "In its magnetic order, a distortion strains the crystal by up to 0.2%, which is averaged out in the structure that is given."]}, "run_times": {"this_property": ["Choice of a supercell: 1 s on 16 vCPUs (AMD EPYC).", "The learned potential PET-OMat, relaxations of a supercell with a vacancy (119 atoms, 1 defect position): 49 s on 16 vCPUs (AMD EPYC).", "r²SCAN relaxation in a fixed cell, 2 runs (3×3×3 k-mesh, spin-polarised, 4 steps): 13 min (119 atoms) and 17 min (120 atoms) on 16 vCPUs (Intel Xeon).", "r²SCAN single point, 3 runs (spin-polarised): from 33 s (40 atoms, 81 k-points) to 12 min (119 atoms, 3×3×3 k-mesh) on 16 vCPUs, summing to 14 min.", "r²SCAN single point (119 atoms, 96 k-points, spin-polarised): 20 min on 32 vCPUs (Intel Xeon).", "Together these used 23 vCPU-hours.", "Its runs, timed or not, include those on the perfect crystal, but not any shared ones behind its element's energy."]}}